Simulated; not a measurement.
{"formula": "LaP", "space_group": "Fm-3m", "property": "the band gap in LAK, TASK, mTASK or HLE17, semilocal stand-ins for a hybrid", "method": {"name": "a meta-GGA made for gaps, starting from the crystal as relaxed in r²SCAN+rVV10", "program": "VASP 6.6.1", "settings": {"functional": "TASK"}, "run_in": "TASK", "in_general": "Each meta-GGA is self-consistent on the ground state's structure and magnetic order, without spin–orbit coupling. Against measured gaps, our mean signed errors for s–p semiconductors and for insulators over 4.5 eV were: TASK +0.1 and −0.5 eV, mTASK +0.4 and +0.5, LAK −0.2 and −2.4, HLE17 −0.3 and −1.7, and r²SCAN −0.6 and −2.5. All were low for oxides with empty d shells, and TASK averaged −0.7 in oxides and fluorides. VASP gives the levels, and our own scripts find the band edges. Any check in GPAW calls Libxc through a wrapper of our own for LAK and HLE17, and makes some of its PAW files afresh."}, "structure": {"cell": {"a": 6.05}, "sites": [["La", "4a", 0, 0, 0], ["P", "4b", 0.5, 0.5, 0.5]], "relaxed_in": "r²SCAN+rVV10", "starting_structure": "a measured one from the Crystallography Open Database"}, "values": {"band_gap_in_TASK_in_eV": 0.55, "excess_of_the_least_direct_gap_over_the_band_gap_in_TASK_in_eV": 0.25}, "notes_on_the_results": {"notes": ["Band gap in TASK, by VASP, on the structure that r²SCAN+rVV10 gave: 0.55 eV, indirect, from Γ to X. The least direct gap is 0.80 eV, at X.", "Band gap in r²SCAN+rVV10 itself, by our DFT code in the ground state: none, or under 0.05 eV, as the valence and conduction bands touch or nearly do. The valence bands' top is at Γ, and the conduction bands' bottom at X."]}, "run_times": {"this_calculation": ["VASP, TASK ground state and band-edge search (2 atoms, 432 k-points): 53 s on 16 vCPUs (AMD EPYC)."]}}